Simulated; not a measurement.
{"formula": "InGa4", "space_group": "Fmmm", "property": "relaxed structure and formation energy", "method": {"name": "r²SCAN", "program": "dft", "known_error": "On alloys and other crystals with few anions or none in our tests, it missed measured formation enthalpies by 0.05 eV per atom and volumes by 1.5% on average. Its competing phases and elements may have used any of our builds. Put on one zero, their energies agreed within 0.13 meV per atom in nine of ten, but about one magnetic run in fifty ended in another state."}, "notes": ["A learned potential took the relaxation's first steps, and DFT finished it. No distortion of lower symmetry was looked for, except any that an order of spins or orbitals brings, so the crystal may be unstable against one.", "The hull is built from a list of measured and predicted phases of these elements, in the same method. Most of those were relaxed by a learned potential and then loosely by DFT, which in a few left the potential's cell as it was.", "The states at the Fermi level are averaged over about 0.1 eV.", "A label such as Ga1 counts that element's sites, in the structure's order.", "The formation energy is relative to tetragonal In and α-Ga."], "values": {"formation_energy_eV_per_atom": 0.125, "energy_above_hull_meV_per_atom": 125, "cohesive_energy_eV_per_atom": 2.63, "band_gap_eV": 0.0, "states_at_fermi_level_per_eV_per_atom": 0.35, "unenhanced_sommerfeld_coefficient_mJ_per_K2_per_mol_of_atoms": 0.82, "density_g_per_cm3": 6.65, "volume_Å3_per_atom": 19.66, "magnetic_order": "none", "dimensions_of_bonding": 3, "is_polar": false, "nearest_neighbours_Å": {"Ga–Ga": 2.73, "In–Ga": 3.03}, "neighbours": {"In": "8 Ga (4 at 3.03 and 4 at 3.29 Å) and 4 In at 3.17 Å [cuboctahedron]", "Ga1": "12 Ga at 2.73 to 3.17 Å", "Ga2": "8 Ga (2 at 2.73, 2 at 3.02 and 4 at 3.17 Å) and 4 In (2 at 3.03 and 2 at 3.29 Å)"}, "lowest_mixture_of_other_formulas": [{"formula": "Ga", "share_of_atoms": 0.8}, {"formula": "In", "share_of_atoms": 0.2}], "energy_above_that_mixture_meV_per_atom": 125}, "structure": {"cell": {"a": 4.105, "b": 4.836, "c": 19.809}, "sites": [["In", "4a", 0, 0, 0], ["Ga", "8i", 0, 0, 0.2036], ["Ga", "8i", 0, 0, 0.3874]], "relaxed_in": "r²SCAN", "before_relaxation": {"source": "a calculated one from the Alexandria database", "space_group": "Fmmm", "cell": {"a": 4.057, "b": 4.758, "c": 21.364}, "sites": [["In", "4a", 0, 0, 0], ["Ga", "8i", 0, 0, 0.2033], ["Ga", "8i", 0, 0, 0.3897]]}}, "notes_on_the_results": {"notes": ["Another structure of this formula, one from Alexandria in space group Fmmm too but with its atoms arranged differently, lies 72 meV per atom below the crystal. That structure has a formation energy of 0.054 eV per atom and 20.5 Å³ per atom, and is listed with 5 atoms in its primitive cell. On its own mesh of k-points, that structure's gap is zero in r²SCAN.", "No moments survive from a start with parallel spins."]}, "run_times": {"relaxation_and_ground_state": ["The learned potential PET-MAD, first guess at the structure, which DFT may not use (5 atoms): 12 s on 4 vCPUs (AMD EPYC).", "r²SCAN single point, 4 runs (5 atoms): from 6 s (96 k-points, spin-polarised) to 12 s (960 k-points) on 4 vCPUs (AMD EPYC), summing to 34 s.", "r²SCAN relaxation (5 atoms, 405 k-points, 13 steps): 25 s on 4 vCPUs (AMD EPYC).", "r²SCAN relaxation (5 atoms, 960 k-points, 7 steps): 11 s on 16 vCPUs (AMD EPYC).", "r²SCAN single point with band energies (5 atoms, 495 k-points, bands at 362 k-points): 18 s on 4 vCPUs (AMD EPYC).", "Together these used 8.9 vCPU-minutes."]}}